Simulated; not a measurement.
{"formula": "Ca4LaGa5", "space_group": "P4/mmm", "property": "optical response and colour of a metal", "method": {"name": "r²SCAN", "program": "dft", "known_error": "In our tests on 21 metals, its reflectance near 633 nm missed the measured one by 4 percentage points in the median, but by 19 to 28 in copper, TiN and AuAl₂, and in an earlier test by 38 in VN."}, "notes": ["The spectrum is that of independent particles, without local fields or spin–orbit coupling. The free electrons' damping isn't calculated, but taken as 0.1 eV. The transitions between bands are smeared by 0.1 eV, and their lifetimes, which would smooth peaks and dips, are left out.", "A reflectance is a flat surface's at normal incidence, and the colour is that of its mirror reflection in daylight. They and ε are means over polarisations. The film is free-standing and has that mean ε, and the sunlight is AM1.5G. The sphere is far smaller than the wavelength, and a value for a range is a mean over photon energy. The dip is the lowest clear local minimum from 390 to 750 nm, and its place is only rough.", "r²SCAN misplaces the f levels of La, so the transitions from or to them are unreliable.", "The lowest plasmon is taken as the first energy at which ε₁ rises through zero with an ε₂ under 2, or under 5 if that zero is sharp. The strongest peak of energy loss can lie far higher. Over 8 eV ε₁ often grazes zero, so the plasmon can be many eV wide, and another zero could have counted. Its energy hasn't been tested against measurement."], "structure": {"cell": {"a": 3.675, "c": 18.364}, "sites": [["Ca", "2g", 0, 0, 0.2053], ["Ca", "2g", 0, 0, 0.4014], ["La", "1a", 0, 0, 0], ["Ga", "1d", 0.5, 0.5, 0.5], ["Ga", "2h", 0.5, 0.5, 0.1067], ["Ga", "2h", 0.5, 0.5, 0.3023]], "relaxed_in": "r²SCAN", "starting_structure": "a calculated one from the Alexandria database"}, "values": {"unscreened_plasma_energy_of_free_electrons_eV": 5.13, "least_unscreened_plasma_energy_over_polarisations_eV": 4.49, "polarisation_of_plasmon_and_onset": "across c", "lowest_plasmon_eV": 11.32, "interband_onset_eV": null, "reflectance_percent": {"450 nm": 55, "550 nm": 63, "633 nm": 66, "650 nm": 67}, "permittivity_at_633_nm": {"ε1": -11, "ε2": 17}, "dip_in_reflectance": {"wavelength_nm": 440, "reflectance_percent": 55}, "interband_ε2": {"0.5 eV": 47, "0.75 eV": 23, "1 eV": 22, "1.25 eV": 23, "1.5 eV": 24, "2 eV": 16, "3 eV": 9.3, "5 eV": 3.8}, "plasmonic_quality_−ε1/ε2_at_633_nm": 0.65, "colour_CIELAB": {"L*": 84, "a*": -1, "b*": 6, "C*": 6}, "sunlight_absorbed_by_an_opaque_piece_percent": 34, "daylight_through_a_10_nm_film_percent": 29, "width_of_hyperbolic_range_eV": 0.0, "absorption_of_a_small_sphere_in_water_um2_per_um3": {"400 to 700 nm": 21, "700 to 1350 nm": 5.5}, "mean_interband_ε2_from_800_to_2500_nm": 26}, "ground_state": {"method": "r²SCAN", "program": "dft", "energy_above_hull_meV_per_atom": 81, "magnetic_order": "none"}, "notes_on_the_results": {"notes": ["The free electrons' plasma energy is 5.13 eV (5.4 across c and 4.5 along c). The plasmon is given for light polarised across c, where the crystal conducts best. With the transitions between bands, the lowest plasmon lies at 11.32 eV, where that polarisation's ε₁ rises through zero and ε₂, with the free electrons' part, is 0.34.", "Up to 8 eV, the mean ε₂ of the transitions between bands has a local peak of 5.0 at 5.4 eV. For light polarised across c, the ε₂ of the transitions between bands is already over 1 at 0.3 eV, the lowest energy that is looked at, so no onset is given. A clear window, in which it stays under 1 just above the plasmon, is looked for only where the plasmon lies under 5 eV.", "Between 0.5 and 5 eV, a small sphere of it in water absorbs with its most prominent peak at 4.96 eV, where its cross-section for each volume is 122 μm² per μm³ and ε is −2.5 + 4.0i for the polarisation that absorbs most. The sphere's plasmon needs ε₁ near −3.5 and a small ε₂."]}, "run_times": {"this_property": ["r²SCAN single point with independent-particle optics (10 atoms, 288 k-points, 163 bands, k·p interpolation between the k-points): 2.0 min on 4 vCPUs (AMD EPYC)."]}}